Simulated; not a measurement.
{"formula": "Bi(SO3)F", "space_group": "P2_1/m", "property": "orbital make-up of the electronic states", "method": {"name": "r²SCAN, with Löwdin's projections of the states", "program": "our DFT code", "known_error": "In our tests on 61 crystals, our DFT code and VASP agreed within 0.05 eV on a centre and 1 point on a share nine times in ten, but another choice of orbitals often changes a share by 10 to 60% of itself, and typically moves a centre by 0.1 eV, or by 0.3 for an early metal's d and 0.7 for a metal's p."}, "notes": ["Our DFT code projects the states on free atoms' orbitals, made orthogonal by Löwdin's method, and our own script averages over energy, so counts and shares are approximate.", "A shell's centre is the mean energy of the middle 80% of its filled states, over all its element's atoms, and its marks are the means around their 10% and 90% points. Its count includes its share of the bonds, so a formally empty shell has one too.", "What a shell has below the lowest energy that is counted, as in the 2s bands of N, O and F, is left out, so its count can be short.", "Energies are from the valence-band top, and states are counted down to −12 eV, or −17 for Bi 6s. A shell may have gaps between its marks, so its centre is a mean and needn't be a level. Weight in a distant band can pull a mark far out, and the centre too.", "The shares of the highest filled and the lowest empty state are means over any states that are degenerate with them. Those within 0.3 eV can differ, since a flatter band nearby can outweigh that state.", "The rest of the states lies in shells that aren't named, such as most elements' outer s, or in no orbital, as between the atoms.", "These states are calculated without spin–orbit coupling, which would split Bi 6p.", "The remaining notes are on the crystal's structure and ground state.", "With spin–orbit coupling a gap in r²SCAN is usually too narrow, so it needn't be nearer the real one than the gap without."], "structure": {"cell": {"a": 4.555, "b": 7.05, "c": 6.488, "beta": 89.46}, "sites": [["Bi", "2e", 0.0908, 0.25, 0.1566], ["S", "2e", 0.8598, 0.25, 0.6674], ["O", "2e", 0.1033, 0.25, 0.5039], ["O", "4f", 0.0569, 0.5838, 0.1866], ["F", "2e", 0.6208, 0.25, 0.1953]], "relaxed_in": "r²SCAN", "starting_structure": "a calculated one, made by putting other elements into a structure from the Materials Project or the Crystallography Open Database and relaxing it with the learned potential PET-OMat"}, "values": {"filled_shells": {"Bi 6s": {"electrons_per_atom": 1.9, "centre_eV": -8.43, "lower_mark_eV": -11.7, "upper_mark_eV": -1.7}, "Bi 6p": {"electrons_per_atom": 1.1, "centre_eV": -4.97, "lower_mark_eV": -8.5, "upper_mark_eV": -1.8}, "S 3p": {"electrons_per_atom": 2.1, "centre_eV": -5.23, "lower_mark_eV": -7.6, "upper_mark_eV": -0.5}, "O 2p": {"electrons_per_atom": 4.9, "centre_eV": -3.61, "lower_mark_eV": -7.9, "upper_mark_eV": -1.1}, "F 2p": {"electrons_per_atom": 5.6, "centre_eV": -3.87, "lower_mark_eV": -5.9, "upper_mark_eV": -2.9}}, "shares_within_0.3_eV_of_the_valence_band_top_percent": {"O 2p": 58, "S 3p": 18, "Bi 6s": 4, "F 2p": 2, "Bi 6p": 2, "the rest": 16}, "shares_within_0.3_eV_of_the_conduction_band_bottom_percent": {"Bi 6p": 76, "O 2p": 6, "S 3p": 3, "F 2p": 2, "Bi 6s": 1, "the rest": 12}, "shares_of_the_highest_filled_state_percent": {"O 2p": 59, "S 3p": 14, "Bi 6s": 6, "F 2p": 3, "Bi 6p": 2, "the rest": 16}, "shares_of_the_lowest_empty_state_percent": {"Bi 6p": 78, "S 3p": 5, "O 2p": 3, "F 2p": 1, "Bi 6s": 1, "the rest": 12}}, "ground_state": {"method": "r²SCAN", "program": "our DFT code", "energy_above_hull_meV_per_atom": 105, "magnetic_order": "none"}, "notes_on_the_results": {"notes": ["The remaining notes are on the crystal's structure and ground state.", "Without spin–orbit coupling, a wide gap in r²SCAN of an oxide of Bi is typically within about 10% of the measured edge of absorption."]}, "run_times": {"this_property": ["Our DFT code, r²SCAN single point with density of states (12 atoms, 96 k-points, 864-point k-mesh for the density of states): 20 s on 16 vCPUs (AMD EPYC)."]}}